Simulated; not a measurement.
{"formula": "RhPd2Cu5", "space_group": "I4/mmm", "property": "orbital make-up of the electronic states", "method": {"name": "r²SCAN, with Löwdin's projections of the states", "program": "our DFT code", "known_error": "In our tests on 61 crystals, our DFT code and VASP agreed within 0.05 eV on a centre and 1 point on a share nine times in ten, but another choice of orbitals often changes a share by 10 to 60% of itself, and typically moves a centre by 0.1 eV, or by 0.3 for an early metal's d and 0.7 for a metal's p."}, "notes": ["Our DFT code projects the states on free atoms' orbitals, made orthogonal by Löwdin's method, and our own script averages over energy, so counts and shares are approximate.", "A shell's centre is the mean energy of the middle 80% of its filled states, over all its element's atoms, and its marks are the means around their 10% and 90% points. Its count includes its share of the bonds, so a formally empty shell has one too.", "Energies are from the Fermi level, and states are counted down to −12 eV. A shell may have gaps between its marks, so its centre is a mean and needn't be a level. Weight in a distant band can pull a mark far out, and the centre too.", "Densities of states are of both spins, and are converged to about 5%, except beside narrow peaks and in dips. Those at the Fermi level are averaged over about 0.1 eV, so beside a steep edge they take in its tail.", "The rest of the states lies in shells that aren't named, such as most elements' outer s, or in no orbital, as between the atoms. Most metals' empty p shells aren't projected on, so their neighbours' counts and shares take in part of that weight."], "caution": "The crystal's structure or ground state is in some doubt; see the notes after the results.", "structure": {"cell": {"a": 4.187, "c": 11.603}, "sites": [["Rh", "2a", 0, 0, 0], ["Pd", "4e", 0, 0, 0.25], ["Cu", "2b", 0, 0, 0.5], ["Cu", "8g", 0, 0.5, 0.1192]], "relaxed_in": "r²SCAN", "starting_structure": "a calculated one from the Alexandria database"}, "values": {"filled_shells": {"Rh 4d": {"electrons_per_atom": 8.6, "centre_eV": -2.14, "lower_mark_eV": -4.6, "upper_mark_eV": -0.3}, "Pd 4d": {"electrons_per_atom": 9.5, "centre_eV": -2.58, "lower_mark_eV": -4.6, "upper_mark_eV": -0.6}, "Cu 3d": {"electrons_per_atom": 9.8, "centre_eV": -2.32, "lower_mark_eV": -3.9, "upper_mark_eV": -0.9}}, "states_at_the_fermi_level_per_eV_per_atom": 0.61, "mean_states_per_eV_per_atom_in_ranges_from_the_fermi_level": {"−1.5 to 0 eV": 1.89, "−0.3 to 0 eV": 1.04, "0 to 0.3 eV": 0.43, "0 to 1.5 eV": 0.27}, "shares_at_the_fermi_level_percent": {"Rh 4d": 36, "Cu 3d": 31, "Pd 4d": 17, "the rest": 16}, "states_at_the_fermi_level_per_eV_per_atom_of_its_element": {"Rh 4d": 1.77, "Pd 4d": 0.41, "Cu 3d": 0.3}}, "ground_state": {"method": "r²SCAN", "program": "our DFT code", "energy_above_hull_meV_per_atom": 61, "magnetic_order": "ferromagnetic", "kind_of_order_is_decided_in_this_method": false}, "notes_on_the_results": {"notes": ["Within 1.5 eV of the Fermi level the density of states, per eV and atom and averaged over about 0.1 eV, is highest (3.89) at the lower end of that range. Within 1.5 eV of the Fermi level it is lowest (0.13) at +0.55 eV.", "The remaining notes are on the crystal's structure and ground state.", "The crystal's relaxation moved far from the starting structure.", "The magnetic order is undecided, since the lowest states are too close to rank with confidence. DFT often gives a metal weak moments that the real one lacks, so this one's may not be real."]}, "run_times": {"this_property": ["Our DFT code, r²SCAN single point with density of states (8 atoms, 9×9×9 k-mesh, 17×17×17 k-mesh for the density of states, spin-polarised): 98 s on 16 vCPUs (Intel Xeon)."]}}